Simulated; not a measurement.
{"formula": "C6H6BBrO2", "space_group": "P-1", "property": "orbital make-up of the electronic states", "method": {"name": "r²SCAN+rVV10, with Löwdin's projections of the states", "program": "our DFT code", "known_error": "In our tests on 61 crystals, our DFT code and VASP agreed within 0.05 eV on a centre and 1 point on a share nine times in ten, but another choice of orbitals often changes a share by 10 to 60% of itself, and typically moves a centre by 0.1 eV, or by 0.3 for an early metal's d and 0.7 for a metal's p."}, "notes": ["Our DFT code projects the states on free atoms' orbitals, made orthogonal by Löwdin's method, and our own script averages over energy, so counts and shares are approximate.", "A shell's centre is the mean energy of the middle 80% of its filled states, over all its element's atoms, and its marks are the means around their 10% and 90% points. Its count includes its share of the bonds, so a formally empty shell has one too.", "What a shell has below the lowest energy that is counted, as in the 2s bands of N, O and F, is left out, so its count can be short.", "Energies are from the valence-band top, and states are counted down to −12 eV. A shell may have gaps between its marks, so its centre is a mean and needn't be a level. Weight in a distant band can pull a mark far out, and the centre too.", "The shares of the highest filled and the lowest empty state are means over any states that are degenerate with them. Those within 0.3 eV can differ, since a flatter band nearby can outweigh that state.", "The rest of the states lies in shells that aren't named, such as most elements' outer s, or in no orbital, as between the atoms.", "These states are calculated without spin–orbit coupling, which would split Br 4p.", "The remaining notes are on the crystal's structure and ground state.", "In a crystal of molecules, the gap in r²SCAN+rVV10 was typically 35 to 45% narrower than by G₀W₀ in our tests."], "values": {"filled_shells": {"C 2p": {"electrons_per_atom": 2.9, "centre_eV": -4.23, "lower_mark_eV": -9.0, "upper_mark_eV": -0.6}, "H 1s": {"electrons_per_atom": 0.6, "centre_eV": -5.95, "lower_mark_eV": -9.6, "upper_mark_eV": -2.7}, "B 2p": {"electrons_per_atom": 1.3, "centre_eV": -5.19, "lower_mark_eV": -8.5, "upper_mark_eV": -2.3}, "O 2p": {"electrons_per_atom": 4.9, "centre_eV": -4.64, "lower_mark_eV": -8.6, "upper_mark_eV": -2.2}, "Br 4p": {"electrons_per_atom": 5.0, "centre_eV": -2.11, "lower_mark_eV": -5.2, "upper_mark_eV": -0.5}}, "shares_within_0.3_eV_of_the_valence_band_top_percent": {"C 2p": 66, "Br 4p": 31, "O 2p": 2, "B 2p": 1, "the rest": 1}, "shares_within_0.3_eV_of_the_conduction_band_bottom_percent": {"C 2p": 77, "B 2p": 10, "O 2p": 4, "Br 4p": 2, "H 1s": 1, "the rest": 7}, "shares_of_the_highest_filled_state_percent": {"C 2p": 60, "Br 4p": 38, "O 2p": 1, "the rest": 1}, "shares_of_the_lowest_empty_state_percent": {"C 2p": 75, "B 2p": 13, "O 2p": 5, "Br 4p": 1, "the rest": 5}}, "structure": {"cell": {"a": 4.954, "b": 7.109, "c": 10.614, "alpha": 106.31, "beta": 96.27, "gamma": 99.84}, "sites": [["C", "2i", 0.0216, 0.1464, 0.1857], ["C", "2i", 0.0499, 0.8608, 0.3178], ["C", "2i", 0.1911, 0.1576, 0.7686], ["C", "2i", 0.2024, 0.0138, 0.8336], ["C", "2i", 0.26, 0.1593, 0.2744], ["C", "2i", 0.276, 0.0181, 0.3408], ["H", "2i", 0.2339, 0.5741, 0.9909], ["H", "2i", 0.3671, 0.2799, 0.784], ["H", "2i", 0.4108, 0.3701, 0.1], ["H", "2i", 0.391, 0.0282, 0.9011], ["H", "2i", 0.463, 0.0306, 0.4081], ["H", "2i", 0.438, 0.2825, 0.2939], ["B", "2i", 0.005, 0.3047, 0.1109], ["O", "2i", 0.2383, 0.4169, 0.0875], ["O", "2i", 0.2475, 0.6655, 0.9359], ["Br", "2i", 0.0732, 0.6639, 0.4063]], "relaxed_in": "r²SCAN+rVV10", "starting_structure": "a measured one from the Crystallography Open Database"}, "ground_state": {"method": "r²SCAN+rVV10", "program": "our DFT code", "energy_above_hull_meV_per_atom": 182, "magnetic_order": "none"}, "notes_on_the_results": {"notes": ["The remaining notes are on the crystal's structure and ground state.", "Its volume ends 7% smaller than in the measured structure from which it began. The calculation leaves out thermal and zero-point expansion."]}, "run_times": {"this_property": ["Our DFT code, r²SCAN+rVV10 single point with density of states (32 atoms, 60 k-points, 648-point k-mesh for the density of states): 84 s on 16 vCPUs (Intel Xeon)."]}}